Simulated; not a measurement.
{"formula": "Sc4Ru2CuGa", "space_group": "R-3m", "property": "electric field gradients and quadrupole couplings", "method": {"name": "r²SCAN", "program": "dft", "known_error": "In our tests on 74 crystals, 83 quadrupole couplings of various elements lay typically 10% from the measured ones, and within 25% four times in five, though small ones can be far off."}, "notes": ["The gradients are for atoms at rest. Vzz is the tensor's principal value of largest size. A coupling is the size of eQVzz/h, for the isotope's tabulated quadrupole moment Q (Stone, IAEA, INDC(NDS)-0833, 2021). A site's number counts its element's sites in the structure's order."], "caution": "Some of these results are doubtful; see the notes after them.", "values": {"sites": {"Sc1": {"Vzz_1e21_V_per_m2": -0.17, "asymmetry": 0.0, "isotope": "45Sc", "quadrupole_coupling_size_MHz": 0.883, "highest_NQR_line_MHz": 0.189}, "Sc2": {"Vzz_1e21_V_per_m2": 0.18, "asymmetry": 0.0, "isotope": "45Sc", "quadrupole_coupling_size_MHz": 0.966, "highest_NQR_line_MHz": 0.207}, "Ru": {"Vzz_1e21_V_per_m2": null}, "Cu": {"Vzz_1e21_V_per_m2": 0.21, "asymmetry": 0.0, "Vzz_axis": "along c (towards a neighbouring Sc)", "isotope": "63Cu", "quadrupole_coupling_size_MHz": 1.13, "highest_NQR_line_MHz": 0.565}, "Ga": {"Vzz_1e21_V_per_m2": -0.24, "asymmetry": 0.0, "isotope": "69Ga", "quadrupole_coupling_size_MHz": 1.0, "highest_NQR_line_MHz": 0.502}}}, "structure": {"cell": {"a": 4.578, "c": 22.439}, "sites": [["Sc", "6c", 0, 0, 0.1224], ["Sc", "6c", 0, 0, 0.3727], ["Ru", "6c", 0, 0, 0.2489], ["Cu", "3a", 0, 0, 0], ["Ga", "3b", 0, 0, 0.5]], "relaxed_in": "r²SCAN", "starting_structure": "a calculated one from the Alexandria database"}, "ground_state": {"method": "r²SCAN", "program": "dft", "energy_above_hull_meV_per_atom": 46, "magnetic_order": "none"}, "notes_on_the_results": {"notes": ["In 10²¹ V/m², Vzz comes out as under 0.005 in size at Ru. That isn't given as a value, since it changes much with the k-points.", "At Cu, a coarser mesh of k-points changes the gradient by 7%.", "By Löwdin's projections, Cu's d orbitals hold 9.68 electrons, and dxy + dx²−y² − (dxz + dyz)/2 − dz² is 0.00, with z along the axis of Vzz. These counts move charge from anions to cations, so they compare only between sites with like neighbours, and to about 0.03 electron. A positive imbalance makes Vzz more positive, but uneven p orbitals, which aren't counted, often outweigh it.", "At Sc1, Sc2 and Ga, a coarser mesh of k-points may change the gradient by up to a quarter, or by 0.04 × 10²¹ V/m² where it is small."]}, "run_times": {"this_property": ["r²SCAN single point with electric field gradients (8 atoms, 2,916 k-points): 16 s on 16 vCPUs (AMD EPYC).", "r²SCAN single point with electric field gradients (8 atoms, 1,372 k-points): 22 s on 4 vCPUs (AMD EPYC).", "r²SCAN single point (8 atoms, 864 k-points): 15 s on 4 vCPUs (AMD EPYC).", "Together these used 6.7 vCPU-minutes."]}}